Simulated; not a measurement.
{"series": "on hydroxylated monoclinic HfO₂(001), with 7.6 bridging OH per nm²: AlMe₂(OiPr) monomer loses one Me after another, the first as it arrives from the gas", "what_changes": "the number of ligands already lost", "about": "These values are gathered from the members' own records, and the series may have further members that aren't given here. A pair of members is compared in the methods that have both. The methods disagree on it if two put it in opposite orders, each by more than any stated margin, and it's otherwise too close to tell if one is within that margin. Signs are counted likewise. A percentage is null where the mean size is within the margin. Agreement between methods doesn't show that they're right.", "quantities": [{"quantity": "the barrier from the lowest earlier minimum on the surface to the saddle, in eV", "methods_and_checks": ["Plane-wave PAW DFT on slabs in VASP 6.6.1, with no zero-point terms. A learned potential proposed the structures, r²SCAN+rVV10 converged them, and any other method is a single point on those. This sort of step missed our check against measurements. Against 4 measured apparent activation energies, of silanes with silica's OH and of water with Al–CH₃, with zero-point terms added, r²SCAN+rVV10 was off by 0.27 eV on average (31% of their mean size), and too low in 2. On the same structures the error was 0.26 eV (30%) in HSE06-D3(BJ), 0.28 eV (33%) in rev-vdW-DF2, 0.48 eV (56%) in RPBE. Of 5 differences over 0.3 eV between those cases, r²SCAN+rVV10 had the right sign in 3, and was off by 0.45 eV (55%) on average. One reference was measured in supercritical CO₂, and one is our slope through two measured rates. No barrier of a metal precursor, or on a nitride, was checked. As a rough test of energies, one molecule's ligand exchanges in r²SCAN+rVV10 released this share of a whole cycle's measured heat, which includes the film's condensation: 72% for Al₂O₃. These checks, and any counts of repeated searches, are from calculations in our DFT code, another code. On our DFT code's structures for 81 cases, VASP's barriers and energies differed from that code's by a mean 0.016 eV in r²SCAN+rVV10 (1.4% of their mean size), by 0.009 eV or less in HSE06-D3(BJ) and RPBE (under 1%), and by 0.031 eV in rev-vdW-DF2 (3%). In the 38 quickest of 64 cases that were repeated whole, r²SCAN+rVV10's values differed by a median 0.013 eV (1%). But three of those searches ended with another path or site, and had values up to fourfold, or 1.5 eV, apart. RPBE has no dispersion term, so can put a state that dispersion binds, as it does a large adsorbed molecule, far too high. The methods' agreement is therefore also counted without it."], "members": [{"member": "0", "r²SCAN+rVV10": 0.76, "HSE06-D3(BJ)": 0.82, "rev-vdW-DF2": 0.66, "RPBE": 0.6}, {"member": "1", "r²SCAN+rVV10": 0.95, "HSE06-D3(BJ)": 1.0, "rev-vdW-DF2": 0.95, "RPBE": 1.01}], "agreement": {"margin": 0.03, "all methods but RPBE": {"on_each_member's_sign": {"agree": 2, "disagree": 0}, "on_each_pair's_order": {"agree": 1, "disagree": 0}}, "all methods": {"on_each_member's_sign": {"agree": 2, "disagree": 0}, "on_each_pair's_order": {"agree": 1, "disagree": 0}}, "HSE06-D3(BJ) against r²SCAN+rVV10": {"on_each_member's_sign": {"agree": 2, "disagree": 0}, "on_each_pair's_order": {"agree": 1, "disagree": 0}, "mean_difference": 0.055, "mean_absolute_difference_as_percent_of_the_mean_size": 6.4, "mean_absolute_difference_in_changes_between_members_as_percent_of_their_mean_size": 5.3}, "rev-vdW-DF2 against r²SCAN+rVV10": {"on_each_member's_sign": {"agree": 2, "disagree": 0}, "on_each_pair's_order": {"agree": 1, "disagree": 0}, "mean_difference": -0.05, "mean_absolute_difference_as_percent_of_the_mean_size": 5.8, "mean_absolute_difference_in_changes_between_members_as_percent_of_their_mean_size": 52.6}, "RPBE against r²SCAN+rVV10": {"on_each_member's_sign": {"agree": 2, "disagree": 0}, "on_each_pair's_order": {"agree": 1, "disagree": 0}, "mean_difference": -0.05, "mean_absolute_difference_as_percent_of_the_mean_size": 12.9, "mean_absolute_difference_in_changes_between_members_as_percent_of_their_mean_size": 115.8}}}, {"quantity": "the largest rise on the whole way from the reactants to the products, any desorption included, in eV", "methods_and_checks": ["Plane-wave PAW DFT on slabs in VASP 6.6.1, with no zero-point terms. A learned potential proposed the structures, r²SCAN+rVV10 converged them, and any other method is a single point on those. This sort of step missed our check against measurements. Against 4 measured apparent activation energies, of silanes with silica's OH and of water with Al–CH₃, with zero-point terms added, r²SCAN+rVV10 was off by 0.27 eV on average (31% of their mean size), and too low in 2. On the same structures the error was 0.26 eV (30%) in HSE06-D3(BJ), 0.28 eV (33%) in rev-vdW-DF2, 0.48 eV (56%) in RPBE. Of 5 differences over 0.3 eV between those cases, r²SCAN+rVV10 had the right sign in 3, and was off by 0.45 eV (55%) on average. One reference was measured in supercritical CO₂, and one is our slope through two measured rates. No barrier of a metal precursor, or on a nitride, was checked. As a rough test of energies, one molecule's ligand exchanges in r²SCAN+rVV10 released this share of a whole cycle's measured heat, which includes the film's condensation: 72% for Al₂O₃. These checks, and any counts of repeated searches, are from calculations in our DFT code, another code. On our DFT code's structures for 81 cases, VASP's barriers and energies differed from that code's by a mean 0.016 eV in r²SCAN+rVV10 (1.4% of their mean size), by 0.009 eV or less in HSE06-D3(BJ) and RPBE (under 1%), and by 0.031 eV in rev-vdW-DF2 (3%). In the 38 quickest of 64 cases that were repeated whole, r²SCAN+rVV10's values differed by a median 0.013 eV (1%). But three of those searches ended with another path or site, and had values up to fourfold, or 1.5 eV, apart. RPBE has no dispersion term, so can put a state that dispersion binds, as it does a large adsorbed molecule, far too high. The methods' agreement is therefore also counted without it."], "members": [{"member": "0", "r²SCAN+rVV10": 0.76, "HSE06-D3(BJ)": 0.82, "rev-vdW-DF2": 0.66, "RPBE": 0.6}, {"member": "1", "r²SCAN+rVV10": 0.95, "HSE06-D3(BJ)": 1.0, "rev-vdW-DF2": 0.95, "RPBE": 1.01}], "agreement": {"margin": 0.03, "all methods but RPBE": {"on_each_member's_sign": {"agree": 2, "disagree": 0}, "on_each_pair's_order": {"agree": 1, "disagree": 0}}, "all methods": {"on_each_member's_sign": {"agree": 2, "disagree": 0}, "on_each_pair's_order": {"agree": 1, "disagree": 0}}, "HSE06-D3(BJ) against r²SCAN+rVV10": {"on_each_member's_sign": {"agree": 2, "disagree": 0}, "on_each_pair's_order": {"agree": 1, "disagree": 0}, "mean_difference": 0.055, "mean_absolute_difference_as_percent_of_the_mean_size": 6.4, "mean_absolute_difference_in_changes_between_members_as_percent_of_their_mean_size": 5.3}, "rev-vdW-DF2 against r²SCAN+rVV10": {"on_each_member's_sign": {"agree": 2, "disagree": 0}, "on_each_pair's_order": {"agree": 1, "disagree": 0}, "mean_difference": -0.05, "mean_absolute_difference_as_percent_of_the_mean_size": 5.8, "mean_absolute_difference_in_changes_between_members_as_percent_of_their_mean_size": 52.6}, "RPBE against r²SCAN+rVV10": {"on_each_member's_sign": {"agree": 2, "disagree": 0}, "on_each_pair's_order": {"agree": 1, "disagree": 0}, "mean_difference": -0.05, "mean_absolute_difference_as_percent_of_the_mean_size": 12.9, "mean_absolute_difference_in_changes_between_members_as_percent_of_their_mean_size": 115.8}}}, {"quantity": "the reaction energy, in eV", "methods_and_checks": ["Plane-wave PAW DFT on slabs in VASP 6.6.1, with no zero-point terms. A learned potential proposed the structures, r²SCAN+rVV10 converged them, and any other method is a single point on those. This sort of step missed our check against measurements. Against 4 measured apparent activation energies, of silanes with silica's OH and of water with Al–CH₃, with zero-point terms added, r²SCAN+rVV10 was off by 0.27 eV on average (31% of their mean size), and too low in 2. On the same structures the error was 0.26 eV (30%) in HSE06-D3(BJ), 0.28 eV (33%) in rev-vdW-DF2, 0.48 eV (56%) in RPBE. Of 5 differences over 0.3 eV between those cases, r²SCAN+rVV10 had the right sign in 3, and was off by 0.45 eV (55%) on average. One reference was measured in supercritical CO₂, and one is our slope through two measured rates. No barrier of a metal precursor, or on a nitride, was checked. As a rough test of energies, one molecule's ligand exchanges in r²SCAN+rVV10 released this share of a whole cycle's measured heat, which includes the film's condensation: 72% for Al₂O₃. These checks, and any counts of repeated searches, are from calculations in our DFT code, another code. On our DFT code's structures for 81 cases, VASP's barriers and energies differed from that code's by a mean 0.016 eV in r²SCAN+rVV10 (1.4% of their mean size), by 0.009 eV or less in HSE06-D3(BJ) and RPBE (under 1%), and by 0.031 eV in rev-vdW-DF2 (3%). In the 38 quickest of 64 cases that were repeated whole, r²SCAN+rVV10's values differed by a median 0.013 eV (1%). But three of those searches ended with another path or site, and had values up to fourfold, or 1.5 eV, apart. RPBE has no dispersion term, so can put a state that dispersion binds, as it does a large adsorbed molecule, far too high. The methods' agreement is therefore also counted without it."], "members": [{"member": "0", "r²SCAN+rVV10": -4.38, "HSE06-D3(BJ)": -4.36, "rev-vdW-DF2": -4.0, "RPBE": -2.67}, {"member": "1", "r²SCAN+rVV10": 0.12, "HSE06-D3(BJ)": 0.15, "rev-vdW-DF2": 0.09, "RPBE": -0.32}], "agreement": {"margin": 0.03, "all methods but RPBE": {"on_each_member's_sign": {"agree": 2, "disagree": 0}, "on_each_pair's_order": {"agree": 1, "disagree": 0}}, "all methods": {"on_each_member's_sign": {"agree": 1, "disagree": 1}, "on_each_pair's_order": {"agree": 1, "disagree": 0}}, "HSE06-D3(BJ) against r²SCAN+rVV10": {"on_each_member's_sign": {"agree": 2, "disagree": 0}, "on_each_pair's_order": {"agree": 1, "disagree": 0}, "mean_difference": 0.025, "mean_absolute_difference_as_percent_of_the_mean_size": 1.1, "mean_absolute_difference_in_changes_between_members_as_percent_of_their_mean_size": 0.2}, "rev-vdW-DF2 against r²SCAN+rVV10": {"on_each_member's_sign": {"agree": 2, "disagree": 0}, "on_each_pair's_order": {"agree": 1, "disagree": 0}, "mean_difference": 0.175, "mean_absolute_difference_as_percent_of_the_mean_size": 9.1, "mean_absolute_difference_in_changes_between_members_as_percent_of_their_mean_size": 9.1}, "RPBE against r²SCAN+rVV10": {"on_each_member's_sign": {"agree": 1, "disagree": 1}, "on_each_pair's_order": {"agree": 1, "disagree": 0}, "mean_difference": 0.635, "mean_absolute_difference_as_percent_of_the_mean_size": 47.8, "mean_absolute_difference_in_changes_between_members_as_percent_of_their_mean_size": 47.8}}}]}